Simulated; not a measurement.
{"formula": "Hf4InGaC2", "space_group": "P-6m2", "property": "Bader charges", "method": {"name": "r²SCAN, with Bader's analysis of the density", "program": "our DFT code", "known_error": "In our tests on over 100 crystals, our DFT code's and VASP's mean charges of an element differed by 0.01 e in the median, and by about 0.3 e at most, in perchlorates, where our DFT code's match a calculation with all the electrons."}, "notes": ["Sites are numbered by element in the order of the structure's list, and are given only where an element's atoms differ by 0.05 e or more.", "A Bader charge is not an oxidation state: in a salt it's usually smaller, and in an alloy it also counts how the atoms share the space.", "Our own script averages the atoms' charges, and gives any maximum of the density on a bond between two like atoms of a non-metal or metalloid to those atoms.", "Electrons between the atoms, as in an electride, count as an atom's unless the density has a maximum there.", "The values leave out spin–orbit coupling."], "structure": {"cell": {"a": 3.297, "c": 14.361}, "sites": [["Hf", "2g", 0, 0, 0.3443], ["Hf", "2h", "1/3", "2/3", 0.1726], ["In", "1a", 0, 0, 0], ["Ga", "1d", "1/3", "2/3", 0.5], ["C", "2i", "2/3", "1/3", 0.2576]], "relaxed_in": "r²SCAN", "starting_structure": "a calculated one from the Open Quantum Materials Database"}, "values": {"mean_charges_e": {"Hf": 1.65, "In": -0.94, "Ga": -1.09, "C": -2.29}, "charges_of_unlike_sites_e": {"Hf1": 1.67, "Hf2": 1.62}, "mean_basin_volumes_Å3": {"Hf": 13.9, "In": 27.4, "Ga": 23.9, "C": 14.1}}, "ground_state": {"method": "r²SCAN", "program": "our DFT code", "energy_above_hull_meV_per_atom": 21, "magnetic_order": "none"}, "run_times": {"this_property": ["Our DFT code, r²SCAN single point with Bader charges (8 atoms, 900 k-points): 34 s on 4 vCPUs (AMD EPYC)."]}}